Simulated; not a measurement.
{"formula": "Na2Mn2Cl3F3", "space_group": "R32", "property": "electric field gradients and quadrupole couplings", "method": {"name": "r²SCAN+U (U = 1.7 eV on Mn)", "program": "dft", "known_error": "In our tests on 74 crystals, none a known magnet or with a U, 83 quadrupole couplings lay typically 10% from the measured ones, but small ones can be far off, and in four salts with nearly degenerate d orbitals Fe's Mössbauer splittings were mostly 1.6 to 3 times too large."}, "notes": ["The gradients are for atoms at rest. Vzz is the tensor's principal value of largest size. A coupling is the size of eQVzz/h, for the isotope's tabulated quadrupole moment Q (Stone, IAEA, INDC(NDS)-0833, 2021).", "The gradients are those of the magnetic state, whose order, uneven filling of the orbitals or slight distortion can give a site a gradient or an asymmetry that the structure's symmetry forbids. Where it makes a site's atoms differ, the largest is given. An NQR line leaves out the hyperfine field of that order, which would split it.", "The remaining notes are on the crystal's structure and ground state.", "In our tests on five chlorides and bromides, the gap in r²SCAN with a U was up to 1.5 eV too narrow. We have tested no fluoride, whose gap may be several eV too narrow.", "r²SCAN+U can choose the wrong magnetic order, or give one to a crystal that really has none."], "structure": {"cell": {"a": 6.227, "c": 16.178}, "sites": [["Na", "6c", 0, 0, 0.1366], ["Mn", "6c", 0, 0, 0.4095], ["Cl", "9d", 0.3161, 0, 0], ["F", "9e", 0.7422, 0, 0.5]], "relaxed_in": "r²SCAN+U (U = 1.7 eV on Mn)", "starting_structure": "a calculated one, made by putting other elements into a structure from the Materials Project or the Crystallography Open Database and relaxing it with the learned potential PET-OMat"}, "values": {"sites": {"Na": {"Vzz_1e21_V_per_m2": 0.68, "asymmetry": 0.0, "isotope": "23Na", "quadrupole_coupling_size_MHz": 1.7, "highest_NQR_line_MHz": 0.852}, "Mn": {"Vzz_1e21_V_per_m2": -0.33, "asymmetry": 0.0, "isotope": "55Mn", "quadrupole_coupling_size_MHz": 2.6, "highest_NQR_line_MHz": 0.78}, "Cl": {"Vzz_1e21_V_per_m2": 6.48, "asymmetry": 0.18, "Vzz_axis": "at 28° to its shortest bond (to Mn)", "isotope": "35Cl", "quadrupole_coupling_size_MHz": 12.8, "highest_NQR_line_MHz": 6.43}, "F": {"Vzz_1e21_V_per_m2": -3.07, "asymmetry": 0.61}}}, "ground_state": {"method": "r²SCAN+U", "program": "dft", "energy_above_hull_meV_per_atom": 41, "magnetic_order": "antiferromagnetic"}, "notes_on_the_results": {"notes": ["By Löwdin's projections, Cl's p orbital along the axis of Vzz holds 1.83 electrons, and the two across it 1.93 each on average. These counts move charge from anions to cations, so they compare only between sites with like neighbours, and to about 0.03 electron. In our tests an imbalance of under 0.2 electron followed the gradient poorly."]}, "run_times": {"this_property": ["r²SCAN+U single point with electric field gradients (10 atoms, 6×6×6 k-mesh, spin-polarised): 54 s on 4 vCPUs (Intel Xeon).", "r²SCAN+U single point (10 atoms, 6×6×6 k-mesh, spin-polarised): 70 s on 4 vCPUs (Intel Xeon).", "Together these used 8.3 vCPU-minutes."]}}